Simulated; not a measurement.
{"property": "how strain changes a hop's barrier", "host": "zircon-type ZrSiO4", "formula": "ZrSiO4", "defect": "an interstitial Pd", "symbol": "Pd_i", "method": "Plane-wave PAW DFT, in a supercell of 180 sites with one k-point away from Γ, Gaussian smearing of 0.01 eV and no symmetry, at 0 K and without vibrations, dispersion or spin–orbit coupling. The starts are the lowest form and the highest saddle of the lowest path for long-range travel that a search with elastic bands had found in r²SCAN, without strain and with an older build. r²SCAN relaxed the atoms to 0.005 eV/Å without strain, and to 0.01 at each strain of the series. The saddle, to twice those forces, came from a minimum-mode search that tested its curvature and order once but not its ends, and was mostly followed by relaxations across that mode and our own Newton steps along it. HSE06 and PBEsol each moved the atoms again, without strain. Each method has its own lattice and elastic constants, and its cutoff's middle is 570 eV in r²SCAN, 510 eV in HSE06 and 510 eV in PBEsol. Each relaxed cell was searched for lower electronic states. A strained one starts from the unstrained structure and magnetic order, so another form may come lower under strain. Dipoles come from the stress less the perfect supercell's, averaged over the defect's own symmetry. Charged formation energies have Kumagai and Oba's correction, with r²SCAN's static permittivity and its slope in the strain. Their dipoles take the band edge's own slope, in place of the program's estimated offset. A barrier is a plain difference of energies.", "known_error": "This kind missed its check against measurements. The main methods missed five measured migration volumes, all small, by 93% of their mean size on average. Only one was in a host with a gap, germanium, where r²SCAN has the right sign but over twice the size. No saddle's anisotropy was checked. A migration volume can depend on the supercell's size, mostly in oxides and Ge. In r²SCAN a larger supercell changed 13 of 77 migration volumes by over 10% and 0.5 Å³, with a median of 19% among those. Ten of them were among the 32 in oxides, and two among the five in Ge.", "definitions": "Strain and stress are positive in tension. The conventional cell's a lies along x and its b in the plane of x and y, and tensors are listed as xx, yy, zz, yz, xz and xy. The elastic dipole is minus the formation energy's slope in the strain, with the atoms' chemical potentials fixed. The relaxation volume is that energy's slope in the pressure, where 1 Å³ is 6.24 meV/GPa. It's the crystal's change of volume at a fixed number of sites. An atom's listed neighbours are only its nearest, and may leave out bonds that are over about a tenth longer. A charged defect's values depend on where its electrons go, and have the Fermi level tied to the valence band's top unless they name the conduction band. Where a strain splits either edge, dipoles and slopes take its mean. The barrier is the saddle's energy over the lowest form's, which needn't lie beside it, and leaves out the defect's formation. The migration dipole is the saddle's less the mean over the lowest form's orientations, and a positive migration volume means that pressure raises the barrier. Under biaxial strain the crystal is a film on the named plane with a free face, and under uniaxial stress a bar along the named direction with free sides, both by linear elasticity. Slopes are for the printed orientation under each equivalent plane or direction. The series takes at each sign the one that lowers the energy most, as if the defect could turn, and does so for the form and the saddle separately, so it gives the easiest copy of this hop, which needn't be enough for long-range travel. The barrier's slopes hold only while a strain splits the lowest form's orientations by less than kT.", "notes": ["This charge needn't be the stable one at a given Fermi level.", "Without strain, one such path runs only along one line, or any equivalent one, and the search found none as low that spreads further."], "host_crystal": {"space_group": "I4_1/amd", "a_b_c_Å": {"r²SCAN": [6.623, 6.623, 5.988], "HSE06": [6.616, 6.616, 5.966], "PBEsol": [6.616, 6.616, 5.976]}, "volume_per_atom_Å3": {"r²SCAN": 10.94, "HSE06": 10.88, "PBEsol": 10.9}, "bulk_modulus_GPa": {"r²SCAN": 223, "HSE06": 223, "PBEsol": 217}, "elastic_constants_in_r²SCAN_GPa": {"C11": 417, "C12": 66, "C13": 154, "C33": 480, "C44": 110, "C66": 49}, "band_gap_eV": {"r²SCAN": 5.24, "HSE06": 6.49, "PBEsol": 4.7}, "gap_under_pressure_meV_per_GPa": {"r²SCAN": 27.6, "HSE06": 27.5, "PBEsol": 25.8}}, "lowest_form": {"charge": 2, "net_spin_μB": 0, "structure_in_r²SCAN": {"point_group_within_0.1_Å": "1", "in_words": "One Pd lies between the sites, with 4 O at 1.96 to 2.15 Å, 2 Si at 2.52 Å and 1 Zr at 2.77 Å. The host's other largest moves are O by 0.32 Å.", "nearest_atoms_Å": ["Pd 0.00 0.00 0.00", "O 1.93 -0.25 0.16", "O -1.95 -0.20 -0.34", "O -0.45 -1.38 1.47", "O 0.40 1.71 -1.23", "Si -1.88 -1.56 0.64", "Si 1.75 -1.57 -0.91", "Zr 1.74 2.03 0.70"]}, "Bader_charges_and_volumes_in_r²SCAN": "Pd +0.80 e and 12.7 Å³; the perfect host's O -1.52 e and 13.3 Å³; the perfect host's Si +3.32 e and 2.8 Å³; the perfect host's Zr +2.77 e and 9.6 Å³", "elastic_dipole_eV": {"r²SCAN": [19.1, 16.2, 11.2, 4.8, -2.1, -1.8], "HSE06": [19.0, 15.8, 11.8, 4.9, -2.1, -1.9], "PBEsol": [16.9, 14.2, 11.6, 4.7, -2.0, -1.5]}, "relaxation_volume_Å3": {"r²SCAN": 11.7, "HSE06": 11.7, "PBEsol": 10.9}, "relaxation_volume_with_the_Fermi_level_at_the_conduction_band_Å3": {"r²SCAN": 20.5, "HSE06": 20.5, "PBEsol": 19.2}}, "saddle": {"charge": 2, "net_spin_μB": 0, "structure_in_r²SCAN": {"point_group_within_0.1_Å": "2", "in_words": "One Pd lies between the sites, with 4 O at 2.00 to 2.09 Å, 1 Si at 2.48 Å and 1 Zr at 2.78 Å. The host's other largest moves are Si by 0.37 Å, O by 0.36 Å and O by 0.36 Å.", "nearest_atoms_Å": ["Pd 0.00 0.00 0.00", "O 1.78 0.33 0.86", "O 0.32 1.78 -0.86", "O 0.28 -2.04 -0.39", "O -2.04 0.28 0.39", "Si 1.75 1.76 0.00", "Zr -1.97 -1.96 0.00"]}, "Bader_charges_and_volumes_in_r²SCAN": "Pd +0.77 e and 13.3 Å³", "elastic_dipole_eV": {"r²SCAN": [18.7, 18.7, 9.3, 1.1, -1.1, 0.8], "HSE06": [18.6, 18.6, 10.1, 1.1, -1.1, 0.8], "PBEsol": [16.4, 16.4, 9.7, 1.2, -1.2, 0.8]}, "relaxation_volume_Å3": {"r²SCAN": 12.0, "HSE06": 12.1, "PBEsol": 11.1}, "relaxation_volume_with_the_Fermi_level_at_the_conduction_band_Å3": {"r²SCAN": 20.9, "HSE06": 20.9, "PBEsol": 19.4}}, "hop": {"largest_moves_between_its_ends": "Pd by (0.3, -0.3, -1.3) Å", "barrier_eV": {"r²SCAN": 0.86, "HSE06": 0.9, "PBEsol": 0.82}, "migration_dipole_eV": {"r²SCAN": [1.1, 1.1, -1.9, 1.1, -1.1, 0.8], "HSE06": [1.2, 1.2, -1.7, 1.1, -1.1, 0.8], "PBEsol": [0.9, 0.9, -1.9, 1.2, -1.2, 0.8]}, "migration_volume_Å3": {"r²SCAN": 0.3, "HSE06": 0.4, "PBEsol": 0.2}, "slopes_of_the_barrier": {"meV_per_%_of_biaxial_strain": {"(0 0 1)": {"r²SCAN": -34, "HSE06": -34, "PBEsol": -29}}, "meV_per_%_of_strain_under_uniaxial_stress": {"[1 0 0], [0 1 0]": {"r²SCAN": -16, "HSE06": -16, "PBEsol": -14}}}, "classical_rates_with_an_assumed_prefactor_of_1e13_per_s": {"at_400_°C": {"log10_of_hops_per_s": {"r²SCAN": 6.6, "HSE06": 6.3, "PBEsol": 6.9}, "factor_at_1_GPa_of_pressure": {"r²SCAN": 0.96, "HSE06": 0.96, "PBEsol": 0.98}, "range_of_the_methods_in_decades": 0.6}}}, "agreement_of_the_methods": "Each of the defect's volumes and slopes has 3 methods. Of the 6 that aren't close to zero, they agree on every sign, and their range is a median 8% of the largest size.", "series_in_r²SCAN": {"hydrostatic_pressure": {"volume_change_%": [-1.5, 0.0, 1.5], "pressure_GPa": [3.48, 0.0, -3.21], "lowest_form": {"mean_distance_from_Pd_to_its_4_nearest_O_Å": [2.034, 2.038, 2.042]}, "saddle": {"mean_distance_from_Pd_to_its_4_nearest_O_Å": [2.044, 2.048, 2.052]}, "barrier_eV": [0.865, 0.859, 0.852]}, "biaxial_strain_on_(0 0 1)": {"strain_%": [-2.0, -1.0, 0.0, 1.0, 2.0], "stress_GPa": [-8.51, -4.05, 0.0, 3.64, 6.89], "volume_change_per_unit_strain": 1.36, "lowest_form": {"mean_distance_from_Pd_to_its_4_nearest_O_Å": [2.026, 2.032, 2.038, 2.044, 2.05]}, "saddle": {"mean_distance_from_Pd_to_its_4_nearest_O_Å": [2.036, 2.042, 2.048, 2.055, 2.062]}, "barrier_eV": [0.924, 0.892, 0.859, 0.825, 0.791]}, "uniaxial_stress_along_[1 0 0]_unless_another_is_named": {"strain_%": [-1.0, 0.0, 1.0], "stress_GPa": [-3.81, 0.0, 3.53], "volume_change_per_unit_strain": 0.65, "lowest_form": {"direction": ["[0 1 0]", null, "[1 0 0]"], "mean_distance_from_Pd_to_its_4_nearest_O_Å": [2.036, 2.038, 2.041]}, "saddle": {"mean_distance_from_Pd_to_its_4_nearest_O_Å": [2.045, 2.048, 2.051]}, "barrier_eV": [0.89, 0.859, 0.858]}}, "run_times": ["r²SCAN relaxation and search for lower states of the perfect supercell, in the DFT code (180 atoms): 416 s on 8 vCPUs (AMD EPYC).", "r²SCAN relaxation and search for lower states, in the DFT code (181 atoms): 839 s on 8 vCPUs (AMD EPYC 9755).", "r²SCAN relaxations and searches for lower states under strain of the perfect supercell, in the DFT code, 4 runs (180 atoms): 612 to 976 s each on 8 vCPUs (AMD EPYC).", "r²SCAN relaxations and searches for lower states under strain, in the DFT code (181 atoms): 5,783 s on 8 vCPUs (AMD EPYC 9755).", "r²SCAN saddle search and search for lower states, in the DFT code (181 atoms): 2,101 s on 8 vCPUs (AMD EPYC 9755).", "r²SCAN saddle searches and searches for lower states under strain, in the DFT code (181 atoms): 6,210 s on 8 vCPUs (AMD EPYC 9755).", "HSE06 relaxation and search for lower states of the perfect supercell, in the DFT code (180 atoms): 40 s on one H100.", "HSE06 relaxation and search for lower states, in the DFT code (181 atoms): 42 s on one H100.", "HSE06 saddle search and search for lower states, in the DFT code (181 atoms): 63 s on one H100.", "PBEsol relaxation and search for lower states of the perfect supercell, in the DFT code (180 atoms): 130 s on 8 vCPUs (AMD EPYC).", "PBEsol relaxation and search for lower states, in the DFT code (181 atoms): 196 s on 8 vCPUs (AMD EPYC 9755).", "PBEsol saddle search and search for lower states, in the DFT code (181 atoms): 375 s on 8 vCPUs (AMD EPYC 9755)."]}